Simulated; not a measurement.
{"formula": "Ca2Au3Zn4Ge", "space_group": "P-4m2", "property": "Bader charges", "method": {"name": "r²SCAN, with Bader's analysis of the density", "program": "our DFT code", "known_error": "In our tests on over 100 crystals, our DFT code's and VASP's mean charges of an element differed by 0.01 e in the median, and by about 0.3 e at most, in perchlorates, where our DFT code's match a calculation with all the electrons."}, "notes": ["Sites are numbered by element in the order of the structure's list, and are given only where an element's atoms differ by 0.05 e or more.", "A Bader charge is not an oxidation state: in a salt it's usually smaller, and in an alloy it also counts how the atoms share the space.", "Our own script averages the atoms' charges, and gives any maximum of the density on a bond between two like atoms of a non-metal or metalloid to those atoms.", "Electrons between the atoms, as in an electride, count as an atom's unless the density has a maximum there.", "The values leave out spin–orbit coupling."], "values": {"mean_charges_e": {"Ca": 1.46, "Au": -1.13, "Zn": 0.21, "Ge": -0.37}, "charges_of_unlike_sites_e": {"Au1": -0.92, "Au2": -1.24, "Zn1": 0.31, "Zn2": 0.31, "Zn3": 0.12}, "mean_basin_volumes_Å3": {"Ca": 14.4, "Au": 27.8, "Zn": 15.8, "Ge": 21.6}}, "structure": {"cell": {"a": 4.217, "c": 11.076}, "sites": [["Ca", "2g", 0, 0.5, 0.2448], ["Au", "1a", 0, 0, 0], ["Au", "2g", 0, 0.5, 0.638], ["Zn", "1c", 0.5, 0.5, 0.5], ["Zn", "1d", 0, 0, 0.5], ["Zn", "2g", 0, 0.5, 0.8646], ["Ge", "1b", 0.5, 0.5, 0]], "relaxed_in": "r²SCAN", "starting_structure": "a calculated one from the Alexandria database"}, "ground_state": {"method": "r²SCAN", "program": "our DFT code", "energy_above_hull_meV_per_atom": 67, "magnetic_order": "none"}, "run_times": {"this_property": ["Our DFT code, r²SCAN single point with Bader charges (10 atoms, 432 k-points): 43 s on 4 vCPUs (AMD EPYC)."]}}